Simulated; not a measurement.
{"formula": "TiHg2Cd", "space_group": "P4/mmm", "property": "magnetic moments under pressure", "method": {"name": "r²SCAN, from cells of slightly less and more volume with the shape and atoms relaxed, at 0 K", "program": "dft", "known_error": "In our tests of r²SCAN on three strongly magnetic metals, the net moment's fall with pressure was within 12% of the measured one in two of them, but three times too small in YFe₂, and in 29 crystals whose d ln m/d ln V was 1 or more, another meta-GGA found no magnetic order in half, and typically differed by a factor of two in the rest."}, "notes": ["The values leave out spin–orbit coupling.", "The remaining notes are on the crystal's structure and ground state.", "r²SCAN can give a metal moments that are too large, or that the real one lacks, and can choose the wrong order."], "structure": {"cell": {"a": 4.413, "c": 4.13}, "sites": [["Ti", "1a", 0, 0, 0], ["Hg", "2e", 0, 0.5, 0.5], ["Cd", "1c", 0.5, 0.5, 0]], "relaxed_in": "r²SCAN", "starting_structure": "a calculated one from the Materials Project"}, "values": {"log_moment_slope_with_log_volume": 2.27, "hydrostatic_bulk_modulus_GPa": 78.0}, "ground_state": {"method": "r²SCAN", "program": "dft", "energy_above_hull_meV_per_atom": 60, "magnetic_order": "ferromagnetic"}, "notes_on_the_results": {"notes": ["With 2% less and more volume (steps of 0.02 in ln V), and the shape and atoms relaxed, in the same magnetic order, the pressure changes by +1.66 and −1.46 GPa, which is a bulk modulus of 78.0 GPa. Each 1% of volume changes a by 0.34% and c by 0.32%.", "The integral of the spin density's size, which is 0.43 μB per atom, changes by −4.56% when squeezed and by +4.52% when stretched, so d ln m/d ln V is 2.27. The net moment changes by −0.071 and +0.071 μB per formula unit."]}, "run_times": {"this_property": ["r²SCAN relaxation in a fixed cell, 5 runs (4 atoms, 2,592 k-points, spin-polarised, 1 step): 13 to 15 s each on 16 vCPUs (AMD EPYC), summing to 71 s."]}}